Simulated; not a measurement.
{"formula": "K3MnO4", "space_group": "P2_13", "property": "magnetic ground state among collinear orders", "method": {"name": "r²SCAN+U (U = 1.7 eV on Mn)", "program": "dft", "known_error": "On oxides and halides with a U in our tests, it told rightly whether a magnet has a net moment or is an antiferromagnet in 158 of 184, missed measured ordered moments by 0.3 μB on average, and gave an order to 10 of 11 that really have none. Its competing phases and elements may have used any of our builds. Put on one zero, their energies agreed within 0.13 meV per atom in nine of ten, but about one magnetic run in fifty ended in another state."}, "notes": ["The moments are spins alone, and a site's is that within a sphere whose radius is about 0.4 of its atom's shortest bond.", "A label such as O2 counts that element's sites, in the structure's order.", "In our tests on oxides, the gap in r²SCAN with a U missed measured ones by 0.5 eV on average, and was about as often too wide as too narrow."], "caution": "Some of these results are doubtful; see the notes after them.", "structure": {"cell": {"a": 8.208}, "sites": [["K", "4a", 0.0133, 0.0133, 0.0133], ["K", "4a", 0.5357, 0.5357, 0.5357], ["K", "4a", 0.7851, 0.7851, 0.7851], ["Mn", "4a", 0.2359, 0.2359, 0.2359], ["O", "4a", 0.3536, 0.3536, 0.3536], ["O", "12b", 0.0362, 0.2515, 0.289]], "relaxed_in": "r²SCAN+U (U = 1.7 eV on Mn)", "starting_structure": "a calculated one from the Materials Cloud three-dimensional crystals database, as copied in the data set Massive Atomic Diversity"}, "values": {"magnetic_order": "ferromagnetic", "kind_of_order_is_decided_in_this_method": false, "net_moment_μB_per_formula_unit": 2.0, "magnetisation_T": 0.17, "site_moments_μB": {"Mn": 1.54, "O2": 0.03}, "list_of_orders": [{"order": "spins opposed in 2/3 of the Mn–Mn pairs at 5.65 Å and 1/3 at 5.97 Å", "energy_meV_per_magnetic_atom": -0.1}, {"order": "spins opposed in 2/3 of the Mn–Mn pairs at 5.65 Å and 2/3 at 5.97 Å", "energy_meV_per_magnetic_atom": 0.0}, {"order": "parallel spins", "energy_meV_per_magnetic_atom": 0}, {"order": "spins opposed in half of the Mn–Mn pairs at 5.65 Å and half at 5.97 Å", "energy_meV_per_magnetic_atom": 0.0}]}, "ground_state": {"method": "r²SCAN+U", "program": "dft", "energy_above_hull_meV_per_atom": 19}, "notes_on_the_results": {"notes": ["By their coarse meshes of k-points, the list's energies can be several meV off.", "The lowest orders that were compared lie within 1 meV per magnetic atom of each other, so in this method the crystal would order only below about 10 K, if at all, unless other pairs of spins couple more strongly.", "The crystal lies 19 meV per atom above another structure of this formula, one built by analogy with a form of K₃CrO₄, in space group Pnma.", "The magnetic order is undecided, since the lowest states are too close to rank with confidence. One of them has opposed spins and no net moment, and the values are for another.", "This is the lowest state found from six collinear starts. The list's distances and energies, per Mn, are from rougher runs with fewer k-points, on the structure relaxed from parallel spins. The differences below zero are too small for those runs to tell, and the lowest had no final run. The gap depends on the order: in r²SCAN+U and on the same k-points, another state, with opposed spins and no net moment, has a gap that is 0.12 eV wider. The list leaves out further states, from +0.1 up.", "The electrons with a U may settle in several states, and this is the lowest that a search found in this cell."]}}